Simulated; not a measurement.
{"formula": "C19H15N3OS", "space_group": "P2_1", "property": "orbital make-up of the electronic states", "method": {"name": "r²SCAN+rVV10, with Löwdin's projections of the states", "program": "our DFT code", "known_error": "In our tests on 61 crystals, our DFT code and VASP agreed within 0.05 eV on a centre and 1 point on a share nine times in ten, but another choice of orbitals often changes a share by 10 to 60% of itself, and typically moves a centre by 0.1 eV, or by 0.3 for an early metal's d and 0.7 for a metal's p."}, "notes": ["Our DFT code projects the states on free atoms' orbitals, made orthogonal by Löwdin's method, and our own script averages over energy, so counts and shares are approximate.", "A shell's centre is the mean energy of the middle 80% of its filled states, over all its element's atoms, and its marks are the means around their 10% and 90% points. Its count includes its share of the bonds, so a formally empty shell has one too.", "What a shell has below the lowest energy that is counted, as in the 2s bands of N, O and F, is left out, so its count can be short.", "Energies are from the valence-band top, and states are counted down to −12 eV. A shell may have gaps between its marks, so its centre is a mean and needn't be a level. Weight in a distant band can pull a mark far out, and the centre too.", "The shares of the highest filled and the lowest empty state are means over any states that are degenerate with them. Those within 0.3 eV can differ, since a flatter band nearby can outweigh that state.", "The rest of the states lies in shells that aren't named, such as most elements' outer s, or in no orbital, as between the atoms.", "The remaining notes are on the crystal's structure and ground state.", "In a crystal of molecules, the gap in r²SCAN+rVV10 was typically 35 to 45% narrower than by G₀W₀ in our tests."], "structure": {"cell": {"a": 9.704, "b": 8.157, "c": 10.859, "beta": 112.69}, "sites": [["C", "2a", 0.0101, 0, 0.3683], ["C", "2a", 0.0366, 0.0551, 0.2583], ["C", "2a", 0.0302, 0.7444, 0.9414], ["C", "2a", 0.0456, 0.6864, 0.8176], ["C", "2a", 0.0972, 0.5762, 0.5959], ["C", "2a", 0.1158, 0.2314, 0.0434], ["C", "2a", 0.1146, 0.225, 0.9188], ["C", "2a", 0.1542, 0.7612, 0.7814], ["C", "2a", 0.1791, 0.7077, 0.6705], ["C", "2a", 0.2037, 0.1659, 0.7422], ["C", "2a", 0.2357, 0.2237, 0.8723], ["C", "2a", 0.2381, 0.5982, 0.3149], ["C", "2a", 0.2828, 0.346, 0.2509], ["C", "2a", 0.3133, 0.1591, 0.6901], ["C", "2a", 0.356, 0.0892, 0.1933], ["C", "2a", 0.3806, 0.2811, 0.9468], ["C", "2a", 0.4381, 0.0905, 0.3441], ["C", "2a", 0.4577, 0.2107, 0.7673], ["C", "2a", 0.4906, 0.2721, 0.8953], ["H", "2a", 0.0035, 0.2173, 0.8413], ["H", "2a", 0.0726, 0.8958, 0.4242], ["H", "2a", 0.1158, -0.0103, 0.2285], ["H", "2a", 0.1185, 0.5328, 0.5106], ["H", "2a", 0.091, 0.1258, 0.6826], ["H", "2a", 0.2169, 0.8631, 0.8405], ["H", "2a", 0.2613, 0.7683, 0.6413], ["H", "2a", 0.2962, 0.9748, 0.1579], ["H", "2a", 0.2859, 0.1142, 0.5893], ["H", "2a", 0.4061, 0.3367, 0.0437], ["H", "2a", 0.3795, 0.0195, 0.3939], ["H", "2a", 0.4337, 0.108, 0.1437], ["H", "2a", 0.3967, 0.812, 0.0457], ["H", "2a", 0.4558, 0.7064, 0.2727], ["H", "2a", 0.4476, 0.5467, 0.6249], ["O", "2a", 0.1382, 0.8022, 0.0327], ["N", "2a", 0.2034, 0.4812, 0.2266], ["N", "2a", 0.2475, 0.224, 0.161], ["N", "2a", 0.2601, 0.7121, 0.3857], ["S", "2a", 0.4417, 0.3048, 0.3931]], "relaxed_in": "r²SCAN+rVV10", "starting_structure": "a measured one from the Crystallography Open Database"}, "values": {"filled_shells": {"C 2p": {"electrons_per_atom": 2.8, "centre_eV": -4.7, "lower_mark_eV": -9.4, "upper_mark_eV": -0.9}, "H 1s": {"electrons_per_atom": 0.7, "centre_eV": -5.53, "lower_mark_eV": -9.8, "upper_mark_eV": -2.7}, "O 2p": {"electrons_per_atom": 4.6, "centre_eV": -3.13, "lower_mark_eV": -6.5, "upper_mark_eV": -0.3}, "N 2p": {"electrons_per_atom": 3.6, "centre_eV": -3.98, "lower_mark_eV": -9.9, "upper_mark_eV": -0.6}, "S 3p": {"electrons_per_atom": 3.9, "centre_eV": -2.88, "lower_mark_eV": -7.1, "upper_mark_eV": -0.5}}, "shares_within_0.3_eV_of_the_valence_band_top_percent": {"C 2p": 52, "N 2p": 20, "O 2p": 19, "S 3p": 4, "H 1s": 2, "the rest": 2}, "shares_within_0.3_eV_of_the_conduction_band_bottom_percent": {"C 2p": 79, "O 2p": 14, "N 2p": 2, "S 3p": 1, "the rest": 4}, "shares_of_the_highest_filled_state_percent": {"C 2p": 62, "N 2p": 22, "S 3p": 8, "O 2p": 4, "H 1s": 2, "the rest": 2}, "shares_of_the_lowest_empty_state_percent": {"C 2p": 78, "O 2p": 14, "N 2p": 2, "S 3p": 1, "the rest": 4}}, "ground_state": {"method": "r²SCAN+rVV10", "program": "our DFT code", "energy_above_hull_meV_per_atom": 248, "magnetic_order": "none"}, "notes_on_the_results": {"notes": ["The remaining notes are on the crystal's structure and ground state.", "Its volume ends 5% smaller than in the measured structure from which it began. The calculation leaves out thermal and zero-point expansion."]}, "run_times": {"this_property": ["Our DFT code, r²SCAN+rVV10 single point with density of states (78 atoms, 3×3×3 k-mesh, 294-point k-mesh for the density of states): 8.0 min on 16 vCPUs (Intel Xeon)."]}}